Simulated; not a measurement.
{"formula": "MoS2", "space_group": "P6_3/mmc", "property": "core-level binding energy in X-ray photoemission", "of": {"line": "S 2p3/2"}, "method": {"name": "HSE06 without the valence electrons' spin–orbit coupling, with a core electron taken out of one atom in a supercell of 54 atoms, and the valence electrons relaxed (ΔSCF)", "program": "dft", "known_error": "In our tests without moments, this calculation in HSE06 missed 25 measured lines of B to Ti by 0.45 eV on average, mostly on the low side."}, "notes": ["The hole leaves the supercell charged. The DFT code adds 0.14 eV for its periodic images, with the electrons' permittivity of 5.8 to 14.7 that it gives in r²SCAN.", "Counted from the valence band's top, an energy tells as much of that top as of the atom's charge, and a spectrum that is counted from the Fermi level would lie higher.", "The energies are the calculation's own, with no measured line to set their scale. In the supercell, the DFT code's search for a lower state of the electrons was off. Satellites, vibrations and surfaces are left out."], "caution": "The crystal's structure or ground state is in some doubt; see the notes after the results.", "structure": {"cell": {"a": 3.173, "c": 12.435}, "sites": [["Mo", "2c", "1/3", "2/3", 0.25], ["S", "4f", "1/3", "2/3", 0.6249]], "relaxed_in": "r²SCAN+rVV10", "starting_structure": "a measured one from the Crystallography Open Database"}, "values": {"binding_energy_from_the_valence_band_top_eV": 161.39, "counted_from": "the valence band's top"}, "ground_state": {"method": "r²SCAN+rVV10", "program": "dft", "energy_above_hull_meV_per_atom": 0, "magnetic_order": "none"}, "notes_on_the_results": {"notes": ["The same calculation in plain r²SCAN gives 163.61 eV. Part of that difference is the core's own, and alike in all of the element's crystals.", "The remaining notes are on the crystal's structure and ground state.", "At its size, the gap in r²SCAN+rVV10 is typically 20 to 40% too narrow, by our tests, and can be under half the real one."]}, "run_times": {"this_property": ["HSE06 single point (6 atoms, 162 k-points): 10 s on 16 vCPUs (AMD EPYC).", "r²SCAN DFPT permittivity and Born charges with their ground state (6 atoms, 363 k-points, 363-point k-mesh for the density and further k-points of its own for the field's response): 10 s on 16 vCPUs (AMD EPYC).", "pydefect, image-charge correction: 2 s on 4 vCPUs (AMD EPYC).", "HSE06 ΔSCF core-level binding energy from a ground state and a spin-polarised core-hole run (54 atoms, 18 k-points): 20 min on 32 vCPUs (AMD EPYC).", "r²SCAN+rVV10 single point (6 atoms, 162 k-points): 4 s on 4 vCPUs (AMD EPYC).", "r²SCAN single point (6 atoms, 162 k-points): 5 s on 4 vCPUs (AMD EPYC).", "r²SCAN ΔSCF core-level binding energy from a ground state and a spin-polarised core-hole run (54 atoms, 18 k-points): 77 s on 16 vCPUs (AMD EPYC).", "Together these used 11 vCPU-hours."]}}